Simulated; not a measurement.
{"material": "amorphous Si₆₅Mg₃₅ oxynitride with 56% N", "nominal_atomic_percent": {"Mg": 15.29, "N": 31.54, "O": 24.78, "Si": 28.4}, "how_its_cells_were_made": "The learned potential PET-MAD-S 1.6 cooled 6 melts of about 99 atoms (starting temperature 3800 to 4000 K) at 83 to 87 K/ps, with its pressure corrected to DFT's, to 45% of their starting temperature, and then to 300 K in a few ps. VASP, in r²SCAN+rVV10 without spin, then relaxed each glass's atoms and volume at 0 K. Springs kept the hot anions from pairing. So fast a quench leaves more disorder than a real glass has, and the composition may really crystallise or unmix.", "cell": "Number 2 of 6. One cell's values scatter about the glass's.", "atoms_in_the_cell": {"Mg": 15, "N": 30, "O": 24, "Si": 27}, "structure": {"method": "A learned potential's quench, last relaxed in r²SCAN+rVV10 by our DFT code.", "cubic_cell_side_angstrom": 10.369, "positions_angstrom": {"Mg": [[0.89, 0.51, 9.47], [2.46, 4.31, 6.07], [9.35, 7.61, 1.7], [1.35, 6.95, 6.65], [5.6, 0.39, 6.5], [10.2, 2.95, 10.24], [3.21, 2.22, 3.98], [7.63, 3.18, 6.88], [4.73, 7.24, 1.36], [2.86, 5.21, 9.77], [6.42, 8.74, 4.16], [9.38, 8.53, 4.65], [0.07, 10.14, 2.06], [9.41, 7.8, 8.21], [3.21, 9.93, 1.39]], "N": [[0.03, 5.94, 8.0], [6.61, 4.74, 4.05], [4.34, 0.87, 0.33], [7.6, 1.11, 6.74], [0.27, 8.39, 3.01], [1.85, 2.38, 5.85], [5.63, 6.18, 6.24], [4.47, 3.55, 9.84], [8.05, 9.52, 8.78], [2.41, 10.12, 6.5], [8.41, 9.51, 1.26], [1.7, 5.98, 2.99], [10.31, 8.37, 6.39], [1.98, 2.02, 10.25], [10.22, 7.26, 10.29], [3.75, 4.53, 4.39], [9.75, 3.27, 7.07], [10.34, 0.68, 7.15], [4.88, 8.95, 5.41], [4.08, 5.33, 1.55], [9.59, 1.72, 4.67], [8.24, 5.27, 6.19], [6.57, 4.36, 8.29], [0.12, 1.85, 1.8], [7.41, 6.73, 8.63], [5.7, 2.85, 1.99], [0.73, 5.37, 5.57], [5.97, 8.47, 0.08], [9.32, 1.21, 9.47], [3.96, 1.94, 7.95]], "O": [[3.15, 8.18, 2.23], [1.38, 9.52, 0.56], [2.3, 8.06, 4.65], [6.46, 5.14, 0.57], [6.42, 7.82, 2.48], [8.87, 4.79, 9.99], [4.22, 1.29, 5.39], [6.88, 2.03, 4.36], [0.39, 3.75, 3.57], [2.57, 3.35, 2.35], [3.49, 4.72, 7.75], [9.24, 5.79, 3.55], [8.36, 3.18, 2.62], [2.48, 0.91, 2.6], [7.71, 7.4, 4.74], [1.0, 4.63, 10.23], [5.42, 3.59, 6.33], [1.04, 9.07, 8.6], [3.32, 7.6, 6.82], [5.94, 10.33, 2.22], [5.72, 8.56, 7.74], [7.01, 1.22, 0.21], [7.94, 9.94, 4.47], [2.6, 7.21, 9.87]], "Si": [[0.82, 9.61, 6.98], [8.05, 1.05, 5.04], [6.74, 8.36, 9.0], [9.92, 4.91, 6.75], [7.91, 5.83, 4.56], [4.75, 3.68, 8.01], [0.19, 2.11, 6.15], [5.15, 4.17, 0.93], [5.23, 4.77, 5.16], [3.05, 1.39, 6.52], [8.76, 0.58, 7.92], [7.33, 5.21, 9.6], [5.7, 1.25, 1.18], [3.06, 4.9, 2.82], [4.95, 7.69, 6.59], [9.78, 2.56, 3.15], [8.24, 0.18, 10.28], [6.95, 5.74, 7.24], [3.21, 8.9, 5.65], [1.31, 8.14, 10.02], [1.82, 7.73, 3.1], [0.43, 5.31, 3.92], [6.86, 3.22, 3.23], [6.75, 9.04, 1.47], [1.82, 2.05, 1.6], [10.31, 5.68, 9.65], [3.62, 2.0, 9.71]]}}, "density": {"method": "The volume that VASP's r²SCAN+rVV10 gave after the learned potential's quench.", "known_error": "It was 4% from the measured density (root mean square) in 45 oxide glasses and dense films.", "g_per_cm3": 2.87}, "thermal_conductivity": {"method": "Calculated by the harmonic theory of Allen and Feldman, in r²SCAN+rVV10 without spin, by our plane-wave PAW DFT code. That relaxed the cell's atoms again at its volume, to 0.003 eV/Å, and found its force constants by perturbation theory, at 500 eV and Γ. They were interpolated to 4×4×4 wavevectors, with the long-ranged forces of the Born charges. A mode's diffusivity sums its couplings to the others by the heat flux, and we gave that sum's delta function a Gaussian's standard deviation of 1.6 meV, which is four spacings of the lower half of the modes. The modes have Bose–Einstein statistics, and the structure is frozen at every temperature. Anharmonicity, the long free paths of sound waves, any electrons' heat and a film's interfaces are left out.", "known_error": "It usually reads low, and it failed its check on films. For about 55 bulk oxide glasses at room temperature, it gave a median 0.8 of the measured value, and 0.65 to 1.1 for eight in ten. About a quarter of those were measured as diffusivities, which we multiplied by our own heat capacities. For 19 oxide and nitride films the median was 0.8 too, but that range was 0.5 to 1.6, and it predicted the changes between one laboratory's films no better than assuming none. In–Zn and In–Ga–Zn oxides read 0.45 to 0.75, and no oxide of Hf or Zr could be checked. Other temperatures are nearly unchecked, and the cold values can be much lower still, as Si₃N₄'s was at 100 K.", "cautions": ["Some of these results are doubtful; see the notes after them."], "at_300_k_w_per_m_k": 1.22, "along_x_y_and_z_at_300_k_w_per_m_k": [1.22, 1.24, 1.2], "by_temperature_w_per_m_k": {"100 K": 0.511, "150 K": 0.777, "200 K": 0.972, "250 K": 1.11, "300 K": 1.22, "400 K": 1.36, "500 K": 1.44, "600 K": 1.5}, "notes_on_the_results": {"cautions": ["In this cell, halving or doubling the Gaussian changes the value at 100 K by 10%."]}}, "dielectric_response": {"method": "Perturbation theory in r²SCAN+rVV10 by our DFT code, on a shifted 2×2×2 mesh, with the ions' part from the harmonic modes at Γ. One soft mode can dominate that part in a cell.", "known_error": "These weren't themselves checked against measurements. In 356 oxide cells both constants were a median 2% above those of a method in VASP, whose static constant erred by about 25% against measured oxides. That one was 1.6 to 1.8 times too high for five of nine films with much La or Zr, and only 0.4 to 0.6 of the four highest measured constants, those of Nb₂O₅, SrTa₂O₆, LaLuO₃ and a bismuth borate.", "electronic_dielectric_constant": 3.32, "static_dielectric_constant": 8.61, "mean_born_charges_e": {"Mg": 2.04, "N": -2.27, "O": -1.91, "Si": 3.08}}, "run_times": ["r²SCAN+rVV10 relaxation, perturbation theory with a field and Allen–Feldman sums in our DFT code (96 atoms): 358 s on 16 vCPUs (AMD EPYC)."]}